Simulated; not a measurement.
{"formula": "Na3PbCl6", "space_group": "R-3", "property": "electric field gradients and quadrupole couplings", "method": {"name": "r²SCAN+rVV10", "program": "dft", "known_error": "In our tests on 74 crystals, 83 quadrupole couplings of various elements lay typically 10% from the measured ones, and within 25% four times in five, though small ones can be far off."}, "notes": ["The gradients are for atoms at rest. Vzz is the tensor's principal value of largest size. A coupling is the size of eQVzz/h, for the isotope's tabulated quadrupole moment Q (Stone, IAEA, INDC(NDS)-0833, 2021). A site's number counts its element's sites in the structure's order.", "Spin–orbit coupling is left out, which can move the gradients at and beside Pb. In our tests it moved some heavy elements' by next to nothing, and Bi's in Bi₂Se₃ by over half.", "We haven't compared a gradient at Pb1 and Pb2 with measurement, so the known error doesn't cover it."], "caution": "Some of these results are doubtful; see the notes after them.", "structure": {"cell": {"a": 11.692, "c": 13.645}, "sites": [["Na", "18f", 0.0556, 0.4558, 0.3745], ["Pb", "3a", 0, 0, 0], ["Pb", "3b", 0, 0, 0.5], ["Cl", "18f", 0.0087, 0.2192, 0.8973], ["Cl", "18f", 0.0438, 0.1904, 0.3857]], "relaxed_in": "r²SCAN+rVV10", "starting_structure": "a calculated one from the Alexandria database"}, "values": {"sites": {"Na": {"Vzz_1e21_V_per_m2": -0.79, "asymmetry": 0.84, "isotope": "23Na", "quadrupole_coupling_size_MHz": 1.98, "highest_NQR_line_MHz": 1.1}, "Pb1": {"Vzz_1e21_V_per_m2": 9.81, "asymmetry": 0.0}, "Pb2": {"Vzz_1e21_V_per_m2": -4.45, "asymmetry": 0.0}, "Cl1": {"Vzz_1e21_V_per_m2": 3.21, "asymmetry": 0.72, "Vzz_axis": "towards a neighbouring Pb", "isotope": "35Cl", "quadrupole_coupling_size_MHz": 6.35, "highest_NQR_line_MHz": 3.44}, "Cl2": {"Vzz_1e21_V_per_m2": 18.4, "asymmetry": 0.15, "Vzz_axis": "towards a neighbouring Pb", "isotope": "35Cl", "quadrupole_coupling_size_MHz": 36.3, "highest_NQR_line_MHz": 18.2}}}, "ground_state": {"method": "r²SCAN+rVV10", "program": "dft", "energy_above_hull_meV_per_atom": 60, "magnetic_order": "none"}, "notes_on_the_results": {"notes": ["By Löwdin's projections, Cl1's p orbital along the axis of Vzz holds 1.83 electrons, and the two across it 1.93 each on average; Cl2's p orbital along the axis of Vzz holds 1.60 electrons, and the two across it 1.94 each on average. These counts move charge from anions to cations, so they compare only between sites with like neighbours, and to about 0.03 electron. In our tests such counts followed large changes of a gradient, but not always those of about 10%.", "Where the asymmetry is near 1, Vzz's sign and axis say little.", "The remaining notes are on the crystal's structure and ground state.", "At its size, the gap in r²SCAN+rVV10 is typically 20 to 40% too narrow, by our tests, and can be under half the real one."]}, "run_times": {"this_property": ["r²SCAN+rVV10 single point with electric field gradients (20 atoms, 81 k-points): 11 s on 16 vCPUs (Intel Xeon).", "r²SCAN+rVV10 single point (20 atoms, 81 k-points): 21 s on 16 vCPUs (Intel Xeon).", "Together these used 8.5 vCPU-minutes."]}}